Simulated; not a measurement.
{"material": "amorphous In₉₄Zn₆ oxide", "family": "amorphous oxide semiconductors", "design": {"base": "In", "second": "Zn", "second_percent": 6, "third": null, "third_percent": 0, "fourth": null, "fourth_percent": 0}, "nominal_atomic_percent": {"In": 38.06, "O": 59.51, "Zn": 2.43}, "method": "One cell of this glass, which learned potentials quenched from the melt and DFT then relaxed. One cell's values scatter about the glass's. Springs kept the hot anions from pairing. So fast a quench leaves more disorder than a real glass has, and the composition may really crystallise or unmix. VASP then calculated the cells in r²SCAN+rVV10 at one k-point, without spin. A learned potential proposes how the ions follow a strain or a field, and directions in which it slides are pinned. That can leave one cell's modulus a fifth too high. The moduli are Voigt's averages, an upper bound. Neighbours are counted within 1.32 times the cation's usual distance to its three nearest anions, and their means are over the cations. The mean bond length averages each kind of bond's median. The formation energy is from the elements' crystals and molecules, with no correction. The electrons' responses are plain r²SCAN's. The spectrum is of independent electrons on a finer mesh, with the empty bands raised by HSE06's shift. Tauc's line is fitted where α is 30,000 to 200,000 per cm, and no gap is given where it ends well below the cells' lowest transitions. The index is at 633 nm, from ε∞ in a finite field, with that spectrum's dispersion.", "check_against_measurements": {"summary": "Against measurements on dense films and bulk glasses of oxides and oxynitrides, this method's mean error, and its root-mean-square error in a change, were: density 1% low and 5% (45 cases); Young's modulus 18% low and 21% (29 cases); index 1% high and 3% (34 cases); dielectric constant κ 3% low and 37% (76 cases); Tauc gap 13% low and 23% (31 cases, and 1 with no value). Over amorphous materials of all sorts, they were 1% high and 2% for 50 bond lengths, and 1% high and 13% for 53 coordination numbers. No formation energy or thermal conductivity was compared.", "properties": {"density": {"bar": "met", "least_change_taken_as_resolved": "12%"}, "Young's modulus": {"bar": "missed, with an error in a change of 21% (23% among films), against a bar of 11% and 64% for predicting no change", "least_change_taken_as_resolved": "26%"}, "refractive index": {"bar": "missed, with an error in a change of 4.1% among films, against a bar of 3.5% and 19% for predicting no change", "least_change_taken_as_resolved": "7%"}, "dielectric constant κ": {"bar": "missed, with an error in a change of 37% (45% among films), against a bar of 15% and 90% for predicting no change", "least_change_taken_as_resolved": "57%"}, "mean bond length": {"bar": "missed, with an error in a change of 2.7% among films, against a bar of 2% and 22% for predicting no change", "least_change_taken_as_resolved": "4%"}, "mean coordination number": {"bar": "missed, with an error in a change of 13% (15% among films), against a bar of 10% and 69% for predicting no change", "least_change_taken_as_resolved": "17%"}}}, "atoms_in_the_cell": {"In": 38, "O": 60, "Zn": 3}, "density_g_per_cm3": 6.875, "youngs_modulus_gpa": 119.86, "mean_coordination": 5.634, "mean_bond_length_angstrom": 2.159, "formation_energy_ev_per_atom": -1.763, "bulk_modulus_gpa": 114.936, "shear_modulus_gpa": 45.19, "failures": [], "structure_from_the_learned_potential": {"cubic_cell_side_angstrom": 11.036, "positions_angstrom": {"In": [[4.241, 4.875, 6.691], [8.614, 10.62, 4.727], [7.706, 7.904, 2.709], [1.955, 7.974, 6.862], [3.649, 10.271, 0.787], [1.458, 7.117, 2.044], [9.614, 2.514, 6.72], [9.566, 7.784, 10.772], [4.809, 2.175, 1.651], [1.203, 9.204, 9.7], [7.7, 5.354, 5.471], [4.006, 3.433, 9.641], [6.89, 4.938, 1.105], [2.424, 10.055, 3.824], [1.124, 4.484, 8.875], [7.629, 2.414, 3.445], [6.108, 1.606, 6.745], [9.921, 4.563, 0.047], [3.715, 6.679, 9.553], [0.894, 5.076, 5.318], [4.622, 5.075, 3.537], [5.456, 9.797, 9.069], [6.78, 6.015, 9.034], [0.081, 1.672, 3.515], [7.076, 10.703, 0.592], [8.298, 8.771, 7.806], [7.088, 2.73, 9.58], [5.424, 8.036, 5.871], [2.954, 2.631, 4.865], [9.334, 0.298, 9.327], [5.623, 10.504, 3.616], [10.364, 10.034, 1.789], [10.202, 7.824, 5.037], [4.741, 7.512, 1.336], [2.126, 4.091, 1.356], [9.653, 5.894, 7.813], [0.397, 10.818, 6.526], [1.132, 1.512, 10.975]], "O": [[8.446, 7.188, 9.165], [1.969, 9.947, 7.693], [10.208, 9.273, 9.231], [10.736, 1.092, 8.02], [4.158, 9.547, 4.961], [0.524, 2.579, 1.686], [0.898, 10.929, 2.769], [0.338, 6.694, 6.551], [8.507, 3.438, 5.058], [0.091, 3.119, 10.082], [2.291, 0.68, 5.382], [6.903, 9.0, 4.552], [3.781, 7.101, 6.87], [6.074, 6.432, 2.539], [3.041, 2.404, 0.238], [6.905, 0.828, 4.891], [1.058, 9.089, 5.222], [6.214, 8.124, 7.84], [5.227, 0.08, 10.733], [9.174, 0.95, 2.84], [6.486, 0.974, 2.216], [8.684, 6.367, 3.915], [7.938, 4.517, 10.256], [6.127, 3.732, 2.798], [10.18, 0.998, 5.3], [4.144, 8.59, 10.418], [10.796, 4.209, 7.09], [0.402, 5.349, 1.396], [0.925, 3.148, 4.652], [0.391, 6.509, 3.784], [8.105, 1.387, 10.776], [10.418, 0.39, 0.185], [8.84, 3.736, 1.819], [3.875, 0.303, 2.627], [2.119, 10.78, 10.575], [8.727, 6.427, 1.152], [5.954, 9.206, 1.875], [5.384, 2.408, 8.518], [0.343, 8.397, 0.726], [3.276, 5.949, 2.021], [9.467, 9.095, 3.508], [4.841, 2.969, 5.698], [5.666, 6.363, 10.846], [10.696, 5.86, 9.61], [9.522, 9.673, 6.381], [5.17, 10.811, 7.292], [7.779, 4.83, 7.531], [5.676, 5.899, 5.311], [1.879, 7.412, 8.942], [3.445, 3.276, 2.873], [7.994, 1.741, 7.824], [8.541, 9.248, 1.002], [4.919, 5.235, 8.6], [7.557, 10.115, 9.313], [5.623, 3.377, 0.106], [8.683, 7.136, 6.402], [2.982, 4.926, 5.018], [2.732, 3.76, 7.825], [2.954, 8.68, 2.131], [2.659, 4.978, 10.395]], "Zn": [[3.45, 10.748, 6.6], [9.429, 1.941, 1.099], [9.842, 5.484, 2.669]]}}, "structure_relaxed_by_dft": {"cubic_cell_side_angstrom": 11.006, "positions_angstrom": {"In": [[4.239, 4.856, 6.671], [8.602, 10.598, 4.707], [7.687, 7.876, 2.694], [1.956, 7.941, 6.838], [3.629, 10.262, 0.796], [1.442, 7.093, 2.048], [9.61, 2.509, 6.714], [9.543, 7.748, 10.739], [4.798, 2.167, 1.637], [1.209, 9.148, 9.679], [7.672, 5.327, 5.451], [3.986, 3.41, 9.604], [6.871, 4.938, 1.106], [2.415, 10.02, 3.821], [1.143, 4.58, 8.859], [7.623, 2.414, 3.419], [6.102, 1.596, 6.725], [9.899, 4.539, 0.055], [3.726, 6.673, 9.467], [0.89, 5.062, 5.32], [4.605, 5.071, 3.527], [5.423, 9.779, 9.052], [6.761, 5.999, 9.007], [0.083, 1.67, 3.491], [7.057, 10.676, 0.58], [8.266, 8.754, 7.791], [7.067, 2.73, 9.551], [5.422, 8.013, 5.87], [2.946, 2.617, 4.844], [9.308, 0.293, 9.287], [5.605, 10.473, 3.611], [10.336, 10.006, 1.775], [10.163, 7.801, 5.034], [4.701, 7.494, 1.322], [2.12, 4.076, 1.339], [9.609, 5.881, 7.801], [0.412, 10.79, 6.521], [1.12, 1.514, 10.88]], "O": [[8.408, 7.177, 9.143], [1.986, 9.902, 7.691], [10.183, 9.235, 9.185], [10.738, 1.094, 8.013], [4.14, 9.475, 4.947], [0.501, 2.567, 1.647], [0.906, 10.899, 2.751], [0.322, 6.684, 6.551], [8.497, 3.419, 5.047], [0.115, 3.151, 10.019], [2.288, 0.671, 5.378], [6.891, 8.977, 4.534], [3.788, 7.079, 6.932], [6.042, 6.435, 2.541], [3.031, 2.381, 0.226], [6.885, 0.83, 4.877], [1.05, 9.059, 5.214], [6.184, 8.09, 7.843], [5.199, 0.107, 10.707], [9.151, 0.917, 2.819], [6.473, 0.975, 2.206], [8.654, 6.34, 3.909], [7.93, 4.507, 10.224], [6.114, 3.736, 2.803], [10.168, 0.999, 5.285], [4.086, 8.581, 10.363], [10.768, 4.212, 7.08], [0.403, 5.332, 1.39], [0.925, 3.147, 4.623], [0.39, 6.488, 3.788], [8.084, 1.391, 10.748], [10.397, 0.37, 0.153], [8.814, 3.719, 1.835], [3.858, 0.317, 2.647], [2.103, 10.745, 10.547], [8.692, 6.404, 1.16], [5.906, 9.196, 1.855], [5.358, 2.345, 8.505], [0.349, 8.367, 0.718], [3.255, 5.937, 2.018], [9.452, 9.063, 3.494], [4.831, 2.957, 5.682], [5.657, 6.376, 10.81], [10.64, 5.88, 9.614], [9.493, 9.661, 6.374], [5.192, 10.747, 7.245], [7.75, 4.789, 7.509], [5.654, 5.893, 5.306], [1.844, 7.337, 8.909], [3.433, 3.269, 2.86], [7.989, 1.722, 7.81], [8.51, 9.212, 0.992], [4.927, 5.173, 8.584], [7.52, 10.089, 9.302], [5.605, 3.386, 0.107], [8.63, 7.121, 6.387], [2.972, 4.941, 5.003], [2.707, 3.779, 7.79], [2.931, 8.661, 2.128], [2.677, 4.985, 10.374]], "Zn": [[3.455, 10.696, 6.587], [9.423, 1.928, 1.084], [9.816, 5.443, 2.676]]}}, "run_times": ["melt and quench on the learned potential PET-MAD-S 1.6, 6 runs (99 to 101 atoms): 9,926 to 15,269 s each on 4 vCPUs (AMD EPYC, Intel Xeon).", "r²SCAN+rVV10 relaxation in VASP, 6 runs (99 to 101 atoms): 712 to 2,243 s each on 16 vCPUs (AMD EPYC, Intel Xeon).", "r²SCAN response to a field in VASP, 4 runs (99 to 101 atoms): 1,720 to 2,688 s each on 16 vCPUs (AMD EPYC, Intel Xeon).", "r²SCAN+rVV10 force constants in VASP, 4 runs (99 to 101 atoms): 1,289 to 2,471 s each on 16 vCPUs (AMD EPYC, Intel Xeon).", "r²SCAN+rVV10 elastic constants in VASP, 6 runs (99 to 101 atoms): 2,100 to 3,885 s each on 16 vCPUs (AMD EPYC, Intel Xeon).", "HSE06 levels in VASP, 4 runs (99 to 101 atoms): 229 to 316 s each on 16 vCPUs (AMD EPYC, Intel Xeon).", "r²SCAN optical spectrum in VASP, 4 runs (99 to 101 atoms): 1,306 to 2,535 s each on 16 vCPUs (AMD EPYC, Intel Xeon)."]}